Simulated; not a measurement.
{"formula": "Zr3Mn7Fe2", "space_group": "R-3m", "property": "orbital make-up of the electronic states", "method": {"name": "r²SCAN, with Löwdin's projections of the states", "program": "our DFT code", "known_error": "In our tests on 61 crystals, our DFT code and VASP agreed within 0.05 eV on a centre and 1 point on a share nine times in ten, but another choice of orbitals often changes a share by 10 to 60% of itself, and typically moves a centre by 0.1 eV, or by 0.3 for an early metal's d and 0.7 for a metal's p."}, "notes": ["Our DFT code projects the states on free atoms' orbitals, made orthogonal by Löwdin's method, and our own script averages over energy, so counts and shares are approximate.", "A shell's centre is the mean energy of the middle 80% of its filled states, over all its element's atoms, and its marks are the means around their 10% and 90% points. Its count includes its share of the bonds, so a formally empty shell has one too.", "Energies are from the Fermi level, and states are counted down to −12 eV, or −17 for Zr 4d. A shell may have gaps between its marks, so its centre is a mean and needn't be a level. Weight in a distant band can pull a mark far out, and the centre too.", "Densities of states are of both spins, and are converged to about 5%, except beside narrow peaks and in dips. Those at the Fermi level are averaged over about 0.1 eV, so beside a steep edge they take in its tail.", "The rest of the states lies in shells that aren't named, such as most elements' outer s, or in no orbital, as between the atoms. Most metals' empty p shells aren't projected on, so their neighbours' counts and shares take in part of that weight.", "The remaining notes are on the crystal's structure and ground state.", "r²SCAN puts the magnetic metals Cr, Fe and Co too low in energy beside many of their compounds, so one that has been made can seem unstable, most of all where that element is among its competing phases.", "A non-collinear magnetic order, of which none was calculated, may be lower.", "r²SCAN can give a metal moments that are too large, or that the real one lacks, and can choose the wrong order.", "r²SCAN's large moments on Mn made several metals' volumes over 5% too large in our tests."], "caution": "The crystal's structure or ground state is in some doubt; see the notes after the results.", "structure": {"cell": {"a": 5.072, "c": 24.721}, "sites": [["Zr", "3a", 0, 0, 0], ["Zr", "6c", 0, 0, 0.1431], ["Mn", "3b", 0, 0, 0.5], ["Mn", "18h", 0.1652, 0.8348, 0.2534], ["Fe", "6c", 0, 0, 0.3338]], "relaxed_in": "r²SCAN", "starting_structure": "a calculated one from the Alexandria database"}, "values": {"filled_shells": {"Zr 4d": {"electrons_per_atom": 3.2, "centre_eV": -1.9, "lower_mark_eV": -4.1, "upper_mark_eV": -0.4}, "Mn 3d": {"electrons_per_atom": 5.7, "centre_eV": -2.69, "lower_mark_eV": -4.1, "upper_mark_eV": -0.8}, "Fe 3d": {"electrons_per_atom": 6.9, "centre_eV": -2.07, "lower_mark_eV": -3.9, "upper_mark_eV": -0.6}}, "states_at_the_fermi_level_per_eV_per_atom": 0.8, "mean_states_per_eV_per_atom_in_ranges_from_the_fermi_level": {"−1.5 to 0 eV": 1.16, "−0.3 to 0 eV": 0.88, "0 to 0.3 eV": 0.69, "0 to 1.5 eV": 1.05}, "shares_at_the_fermi_level_percent": {"Mn 3d": 43, "Zr 4d": 24, "Fe 3d": 15, "the rest": 18}, "states_at_the_fermi_level_per_eV_per_atom_of_its_element": {"Zr 4d": 0.78, "Mn 3d": 0.59, "Fe 3d": 0.73}}, "ground_state": {"method": "r²SCAN", "program": "our DFT code", "energy_above_hull_meV_per_atom": 115, "magnetic_order": "ferrimagnetic"}, "notes_on_the_results": {"notes": ["Within 1.5 eV of the Fermi level the density of states, per eV and atom and averaged over about 0.1 eV, is highest (1.64) at −1.20 eV. Within 1.5 eV of the Fermi level it is lowest (0.67) at +0.20 eV.", "The remaining notes are on the crystal's structure and ground state.", "In its magnetic order, a distortion strains the crystal by up to 2.9% and shifts atoms by up to 0.07 Å, which is averaged out in the structure that is given."]}, "run_times": {"this_property": ["Our DFT code, r²SCAN single point with density of states (12 atoms, 320 k-points, 1,800-point k-mesh for the density of states, spin-polarised): 2.2 min on 16 vCPUs (AMD EPYC)."]}}